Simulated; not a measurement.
{"formula": "NiGa2S4", "space_group": "C2", "property": "electric field gradients and quadrupole couplings", "method": {"name": "r²SCAN", "program": "our DFT code", "known_error": "In our tests on 74 crystals, none a known magnet or with a U, 83 quadrupole couplings lay typically 10% from the measured ones, but small ones can be far off, and in four salts with nearly degenerate d orbitals Fe's Mössbauer splittings were mostly 1.6 to 3 times too large."}, "notes": ["The gradients are for atoms at rest. Vzz is the tensor's principal value of largest size. A coupling is the size of eQVzz/h, for the isotope's tabulated quadrupole moment Q (Stone, IAEA, INDC(NDS)-0833, 2021). A site's number counts its element's sites in the structure's order.", "The gradient at Ni is less sure than the known error says. In our repeats of gradients over 0.3 × 10²¹ V/m² that passed our other checks, our DFT code's and VASP's sizes differed by over a quarter at 17 of 48 sites of Ni and 12 of 44 of Ir, against 4% of all others.", "The gradients are those of the magnetic state, whose order, uneven filling of the orbitals or slight distortion can give a site a gradient or an asymmetry that the structure's symmetry forbids. Where it makes a site's atoms differ, the largest is given. An NQR line leaves out the hyperfine field of that order, which would split it.", "The remaining notes are on the crystal's structure and ground state.", "r²SCAN can choose the wrong magnetic order, or give one to a crystal that really has none."], "caution": "Some of these results are doubtful; see the notes after them.", "values": {"sites": {"Ni": {"Vzz_1e21_V_per_m2": 6.72, "asymmetry": 0.74, "isotope": "61Ni", "quadrupole_coupling_size_MHz": 26.3, "highest_NQR_line_MHz": 14.3}, "Ga": {"Vzz_1e21_V_per_m2": -0.64, "asymmetry": 0.86, "isotope": "69Ga", "quadrupole_coupling_size_MHz": 2.63, "highest_NQR_line_MHz": 1.47}, "S1": {"Vzz_1e21_V_per_m2": -9.9, "asymmetry": 0.35, "isotope": "33S", "quadrupole_coupling_size_MHz": 16.6, "highest_NQR_line_MHz": 8.48}, "S2": {"Vzz_1e21_V_per_m2": -9.26, "asymmetry": 0.64, "isotope": "33S", "quadrupole_coupling_size_MHz": 15.5, "highest_NQR_line_MHz": 8.28}}}, "structure": {"cell": {"a": 11.818, "b": 5.039, "c": 5.245, "beta": 113.43}, "sites": [["Ni", "2a", 0, 0, 0], ["Ga", "4c", 0.249, 0.4702, 0.2469], ["S", "4c", 0.1201, 0.7153, 0.8764], ["S", "4c", 0.1235, 0.2181, 0.3874]], "relaxed_in": "r²SCAN", "starting_structure": "a calculated one from the Alexandria database"}, "ground_state": {"method": "r²SCAN", "program": "our DFT code", "energy_above_hull_meV_per_atom": 53, "magnetic_order": "antiferromagnetic"}, "notes_on_the_results": {"notes": ["By Löwdin's projections, Ga's p orbital along the axis of Vzz holds 0.56 electrons, and the two across it 0.56 each on average. These counts move charge from anions to cations, so they compare only between sites with like neighbours, and to about 0.03 electron. In our tests an imbalance of under 0.2 electron followed the gradient poorly.", "Where the asymmetry is near 1, Vzz's sign and axis say little.", "The remaining notes are on the crystal's structure and ground state.", "The crystal's relaxation began in space group I-42m with 7 atoms in the primitive cell, and didn't keep that symmetry.", "The crystal lies 53 meV per atom above another structure of this formula, one from the Materials Project in space group P-3m1.", "Without a U, the gap in r²SCAN of a compound with moments on an open d shell can be several times too narrow."]}, "run_times": {"this_property": ["Our DFT code, r²SCAN single point with electric field gradients (14 atoms, 140 k-points, spin-polarised): 2.6 min on 4 vCPUs (Intel Xeon).", "Our DFT code, r²SCAN single point (14 atoms, 140 k-points, spin-polarised): 3.7 min on 4 vCPUs (Intel Xeon).", "Together these used 25 vCPU-minutes."]}}